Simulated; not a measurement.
{"step": "RuF5* + AlH2* → RuF4* + AlH2F*", "face": "Ru(0001)", "about": "Part of a network of reactions for the thermal atomic layer deposition of Ru on itself. The slab was cut from the crystal at rev-vdW-DF2's lattice (a = 2.711, c = 4.276 Å), and is 6.4 Å thick, with its lowest 50% of atoms held. In rev-vdW-DF2's tests of this slab with Cl, CO and an adatom, a finer k-mesh than the energies' moved an energy of adsorption by up to 0.01 eV (0.5%), a wider cell (where the site was the same) by 0.01 eV (0.6%), and more held layers by 0.07 eV (3.3%), where the percentages are of those energies' mean size.", "method": "Plane-wave PAW DFT in our DFT code. rev-vdW-DF2 made the structures and vibrations, from starts that learned potentials proposed, and r²SCAN+rVV10, optB88-vdW and RPBE are single points on those structures. optB88-vdW is close kin to rev-vdW-DF2, so their agreement shows little, and RPBE has no dispersion, so it binds large fragments too weakly. A star marks what is adsorbed. Each fragment is alone in its cell on a clean face, where a film that grows is crowded and rough. Energies are electronic, with no zero-point energy unless they say so. The slab is Ru64, with its lowest 32 atoms held, in a cell of 1.02 nm² by 22.5 Å, with a dipole correction. Its k-mesh is 2×2 shifted for structures and 3×3 shifted for energies, which are extrapolated from a Gaussian smearing of 0.2 eV. Each energy had a search for lower electronic states. rev-vdW-DF2's also tested for a magnet, and the other methods have spin only where it found one. Wavenumbers are with the slab held still, so by the reduced mass the stretch of a bond to one of its atoms is too low, by up to about half where that atom is much the lighter. Reactants and products are each at their lowest found, and apart, from runs that aren't among those timed here. For a metal complex that any cycle doses, a whole silane, H2, O2, O3 and N2O, that is only among the forms in which it lands from the gas. Atoms count as bonded within 1.22 times the sum of their covalent radii plus 0.1 Å, and hollows of different stacking aren't told apart.", "search": "The learned potential PET-MAD began 36 scans and 80 guesses with the bonds half made, and refined the lowest, which it also tried at 24 other places. Another learned potential climbed from 32 copies of the lowest tops. DFT tried 3 of the lowest paths, and a lower one may exist. Moves between sites and conformers are taken to be faster than the step. One calculator jumped between all these structures, which is the likely cause of any warning on its trajectory's energy.", "known_errors": ["Against 15 barriers of small molecules on Ru, Rh, Ir and NiAl, derived from measurements (three are those of functionals that match molecular beams, one of them RPBE), the mean absolute error was 0.41 eV (46% of the mean size) in rev-vdW-DF2, 0.50 (55%) in r²SCAN+rVV10, 0.35 (39%) in optB88-vdW and 0.16 (18%) in RPBE. On average rev-vdW-DF2 put the 7 from the gas 0.56 eV (77%) too low, the 5 splittings on the surface 0.29 eV (31%) too low and the 3 recombinations 0.28 eV (22%) too high. In rev-vdW-DF2, 29 differences between them of over 0.2 eV (0.87 on average) were 58% off, and 86% had the right sign. So rev-vdW-DF2 missed our pass mark (0.2 eV and 25%, with differences under 50% off and 85% right in sign). RPBE met it. Trends between faces are barely tested. No measured case had a halogen, a precursor or a large ligand, or was on Mo or a silicide.", "In all 26 whole reactions that were checked against tabulated enthalpies (of metal halides, carbonyls and RuO₄), all four methods put the way from the gaseous precursor to the film too far uphill, by a mean 1.6 to 1.9 eV a molecule (47% to 57% of the mean size). Their spread doesn't show this error, and how it's shared among the steps is unknown.", "A random 162 steps were searched again on PET-MAD alone, about three times as hard and from another seed. In rev-vdW-DF2 its top was over 0.1 eV lower (about 14% of a typical barrier) in 24, and that much higher in 11. Only 10 of the lower ones were converged saddles that lead to the products, and those were at most 0.5 eV lower.", "As a test of the program alone, VASP made r²SCAN+rVV10 single points on the same structures for 1099 steps of smaller fragments without spin. Its barriers differed from our DFT code's by a mean 0.004 eV (0.6% of their mean size), and by at most 0.03."], "outcome": "The top is a saddle that was converged on DFT's forces, with a negative curvature along its mode. DFT relaxations from its two sides gave the structures before and after it. Those could stop at 0.05 eV/Å, so either may be a shelf and no true minimum.", "top_above_the_reactants_eV": {"rev-vdW-DF2": 0.04, "r²SCAN+rVV10": 0.11, "optB88-vdW": 0.08, "RPBE": 0.25, "range": "0.21 eV, 175% of their mean size (0.07 eV without RPBE)"}, "reaction_energy_eV": {"rev-vdW-DF2": -2.19, "r²SCAN+rVV10": -2.29, "optB88-vdW": -2.23, "RPBE": -2.21, "range": "0.10 eV, 4% of their mean size (0.10 eV without RPBE)", "signs": "agree"}, "rates": {"about": "By transition-state theory, at kT/h over the highest in free energy of the top and the two sides, with no tunnelling, diffusion or count of equivalent paths. Where two fragments meet, a constant is per site, and is to be multiplied by both coverages. The adsorbate's atoms vibrate harmonically on a rigid slab, with imaginary modes and those under 50 cm⁻¹ raised to that, which understates the entropy of what is loosely bound.", "°C": [200, 300, 400], "forward": {"rev-vdW-DF2_zero_point_change_to_the_top_eV": -0.02, "rev-vdW-DF2_prefactor_over_the_top_at_300_°C_per_s": "1.3e+12", "log10_rate_constant_per_s": {"rev-vdW-DF2": [11.9, 11.9, 11.9], "r²SCAN+rVV10": [11.1, 11.3, 11.4], "optB88-vdW": [11.5, 11.6, 11.7], "RPBE": [9.7, 10.1, 10.4], "range": [2.2, 1.8, 1.5], "range_without_RPBE": [0.8, 0.6, 0.5]}}, "backward": {"rev-vdW-DF2_zero_point_change_to_the_top_eV": -0.01, "rev-vdW-DF2_prefactor_over_the_top_at_300_°C_per_s": "6.3e+11", "log10_rate_constant_per_s": {"rev-vdW-DF2": [-11.9, -7.8, -4.9], "r²SCAN+rVV10": [-13.7, -9.3, -6.2], "optB88-vdW": [-12.7, -8.4, -5.4], "RPBE": [-14.3, -9.8, -6.6], "range": [2.4, 2.0, 1.7], "range_without_RPBE": [1.8, 1.5, 1.3]}}}, "in_rev-vdW-DF2": {"apart": {"RuF5*": "Ru to 3 Ru; F to 1 Ru (×4)", "AlH2*": "Al to 3 Ru; H to 1 Ru", "AlH2F*": "Al to 3 Ru; H to 1 Ru (×2)", "RuF4*": "Ru to 1 Ru; F to 1 Ru (×4)"}, "along_the_path": {"before": {"eV_against_the_top_on_the_structures_mesh": -0.01, "parting_Ru1–F6_Å": 1.99, "forming_F6–Al7_Å": 2.78, "bonded": "Ru to 3 Ru; F to 1 Ru (×4); Al to 3 Ru; H to 1 Ru (×2)"}, "top": {"eV_against_the_top_on_the_structures_mesh": 0.0, "parting_Ru1–F6_Å": 2.02, "forming_F6–Al7_Å": 2.47, "bonded": "Ru to 3 Ru; F to 1 Ru (×4); Al to 3 Ru; H to 1 Ru (×2)"}, "after": {"eV_against_the_top_on_the_structures_mesh": -3.11, "parting_Ru1–F6_Å": 4.66, "forming_F6–Al7_Å": 1.67, "bonded": "Ru to 2 Ru; F to 1 Ru (×3); Al to 2 Ru; H to 3 Ru; H to 1 Ru"}}, "at_the_top": {"bonds_to_the_slab_Å": {"Ru1–Ru(s)": [2.54, 2.55, 2.98], "F2–Ru(s)": [2.13], "F3–Ru(s)": [2.12], "F5–Ru(s)": [2.11], "F6–Ru(s)": [2.24], "Al7–Ru(s)": [2.42, 2.48, 2.6], "H8–Ru(s)": [1.72], "H9–Ru(s)": [1.72]}, "own_bonds_Å": {"Ru1–F2": 2.01, "Ru1–F3": 2.02, "Ru1–F4": 1.89, "Ru1–F5": 2.07, "Ru1–F6": 2.02, "Al7–H8": 1.92, "Al7–H9": 1.87}, "bader_charge_e": -0.76, "bader_charges_e": {"Ru1": 1.43, "F2": -0.6, "F3": -0.6, "F4": -0.54, "F5": -0.62, "F6": -0.67, "Al7": 1.64, "H8": -0.41, "H9": -0.4}, "work_function_eV": {"clean": 5.3, "with_it": 5.94}, "d_band_centre_of_the_bonded_atoms_when_clean_eV": -1.46, "largest_move_of_a_slab_atom_Å": 0.13, "wavenumbers_cm-1": "65i 53 82 105 131 139 161 182 194 204 214 259 299 308 312 349 383 406 424 450 469 529 590 701 779 1497 1536", "structure_Å": "Ru1 0.00 0.00 2.13; F2 -1.02 1.73 2.07; F3 -1.72 -1.04 2.19; F4 0.16 0.15 4.01; F5 1.77 1.08 2.10; F6 1.11 -1.68 2.25; Al7 3.41 -2.50 1.90; H8 4.94 -3.65 1.77; H9 2.16 -3.88 1.67; Ru(s) -1.85 -1.11 0.08; Ru(s) 0.97 -1.15 0.08; Ru(s) -0.48 1.36 0.04; Ru(s) 2.24 1.27 0.04; Ru(s) 4.98 -3.46 0.06; Ru(s) 3.63 -1.02 -0.01; Ru(s) 2.18 -3.52 -0.01"}}, "notes": ["Past the top further bonds part, to give AlHF2* + RuF3* + H*, so the path doesn't end at the equation's products, and any backward rate follows only from detailed balance."], "run_times": ["a search for a fragment's poses with the learned potential PET-MAD (70 atoms): 633 s on 16 vCPUs (AMD EPYC).", "a search for a step's saddles with the learned potential PET-MAD (73 atoms): 2,235 s on 16 vCPUs (AMD EPYC).", "rev-vdW-DF2 search for a saddle and its ends in our DFT code, with the learned potential PET-MAD choosing the steps, 2 runs (73 atoms): 590 to 853 s each on 16 vCPUs (AMD EPYC).", "rev-vdW-DF2 relaxation of a slab in our DFT code (64 atoms): 29 s on 16 vCPUs (AMD EPYC).", "rev-vdW-DF2 single point on a slab in our DFT code, with a search for lower electronic states, 3 runs (64 to 73 atoms): 16 to 980 s each on 16 vCPUs (AMD EPYC, Intel Xeon).", "r²SCAN+rVV10 single point on a slab in our DFT code, with a search for lower electronic states, 2 runs (64 to 73 atoms): 130 to 346 s each on 16 vCPUs (AMD EPYC, Intel Xeon).", "optB88-vdW single point on a slab in our DFT code, with a search for lower electronic states, 2 runs (64 to 73 atoms): 32 to 54 s each on 16 vCPUs (AMD EPYC).", "RPBE single point on a slab in our DFT code, with a search for lower electronic states, 2 runs (64 to 73 atoms): 24 to 116 s each on 16 vCPUs (AMD EPYC, Intel Xeon).", "searches for saddles and their ends with a learned potential, and not DFT (73 atoms): 27 s on one shared H100.", "rev-vdW-DF2 force constants of an adsorbate by finite differences in our DFT code, 2 runs (73 atoms): 353 to 580 s each on 16 vCPUs (AMD EPYC, Intel Xeon)."]}